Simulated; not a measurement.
{"formula": "RbKReF6", "space_group": "P-31c", "property": "band gap", "method": {"name": "HSE06, without phonons or spin–orbit coupling", "program": "dft", "known_error": "In our one test on a magnet of a 4d or 5d metal HSE06's gap was about 2 eV wider than the measured one, and in 44 magnetic insulators of 3d metals it missed by 0.7 eV on average."}, "notes": ["The least direct gap is taken within one spin.", "Excitations within a partly filled d shell can absorb light far below this gap.", "Spin–orbit coupling, which is left out, may change this gap.", "The remaining notes are on the crystal's structure and ground state.", "The magnetic orders were compared without spin–orbit coupling, which is strong on Re, and can change which is lowest.", "r²SCAN can choose the wrong magnetic order, or give one to a crystal that really has none."], "caution": "The crystal's structure or ground state is in some doubt; see the notes after the results.", "values": {"band_gap_eV": 4.12, "gap_type": "between opposite spins", "valence_top_at": "Γ", "conduction_bottom_at": "Γ", "least_direct_gap_eV": 4.94, "least_direct_gap_at": "Γ", "band_gap_with_spin_orbit_eV": null}, "structure": {"cell": {"a": 6.613, "c": 8.445}, "sites": [["Rb", "2c", "1/3", "2/3", 0.25], ["K", "2b", 0, 0, 0], ["Re", "2d", "2/3", "1/3", 0.25], ["F", "12i", 0.0922, 0.4137, 0.6211]], "relaxed_in": "r²SCAN", "starting_structure": "a calculated one from the Alexandria database"}, "ground_state": {"method": "r²SCAN", "program": "dft", "energy_above_hull_meV_per_atom": 45, "band_gap_eV": 2.64, "band_gap_with_spin_orbit_eV": 2.29, "magnetic_order": "ferromagnetic", "kind_of_order_is_decided_in_this_method": false}, "notes_on_the_results": {"notes": ["The valence top is in the majority spin, and the conduction bottom in the other.", "HSE06 with spin–orbit coupling isn't set up here for magnets. The change that the coupling makes in r²SCAN would leave a gap of 3.76 eV, but what it does to this partly filled shell there needn't hold in HSE06.", "The remaining notes are on the crystal's structure and ground state.", "The magnetic order is undecided, since the lowest states are too close to rank with confidence.", "The gap depends on the order: in r²SCAN and on the same k-points, another state, with opposed spins and no net moment, has a gap that is 0.06 eV wider."]}, "run_times": {"this_property": ["HSE06 single point (18 atoms, 24 k-points, spin-polarised): 26 s on 16 vCPUs (Intel Xeon)."]}}